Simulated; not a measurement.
{"film": "amorphous In–Ga–Zn oxide (In:Ga:Zn = 3:2:1)", "defect": "two H in an oxygen vacancy", "method": "Plane-wave PAW DFT in VASP 6.6.1, with the potentials In_d, Ga_d_GW, Zn, O and H, at 450 eV, in a periodic amorphous cell of about 72 metal atoms, made self-consistent at the one k-point (¼, ¼, ¼). Each run begins with a rough one in PBEsol, which in a charged cell gives a BRMIX warning, as it starts from neutral atoms. Every run is a single point at a structure that r²SCAN relaxed in our DFT code, in a cell that a learned potential had quenched. A defect's structure is a minimum from a search about one site. It needn't be the lowest there, nor its charge the stable one. The cell has one defect for about 100 O, and a uniform background cancels any charge. Its O are matched to the perfect film's by the least movement, which also names any vacant site, and a distance from the defect is from the nearest of that site and its H. r²SCAN and LAK are meta-GGAs, and HSE06 is a screened hybrid. A quadrupole coupling, as NMR sees it, is C_Q = eQV_zz/h, where V_zz is the largest principal value in size of the electric field gradient at the nucleus, with the atoms at rest and no spin. η is that tensor's asymmetry, from 0 to 1, and near 1 the sign of C_Q means little. Q is 2.85783 for ²H, −25.58 for ¹⁷O, 772 for ¹¹⁵In, 107 for ⁷¹Ga and 122 for ⁶⁷Zn, in mb (Pyykkö, Mol. Phys. 116, 1328, 2018), the last good to 8%. The cores are frozen, so their polarisation is left out. The atoms described are any H, any hydroxyl's O, the nearest metal to any H on metal and, where electrons are trapped, the nearby metal or pair of metals whose spheres gain most s electrons in r²SCAN. Beside an H, those must also match the metals that hold the electrons in our DFT code. If that leaves no O or no metal, the most changed one is added, which is that within 4 Å whose 1s level the defect moves most, up or down. In, Ga and Zn count as bonded to O within 2.65, 2.35 and 2.5 Å, and to H within 2.45, 2.2 and 2.25, and H to O within 1.3.", "film's_making": "The film is modelled by 8 cubic, periodic and stoichiometric cells of 174 atoms, with no surface and no hydrogen of their own. A learned potential cooled each from a melt, at 10 K/ps from 1,900 to 700 K, at no pressure. r²SCAN relaxed the cells to zero pressure, though a cube keeps a shear stress of about 1 GPa, and aged them: it put a vacancy (neutral, and +2) or a proton at each O, or a hydride beside each metal atom, relaxed, undid that and relaxed again, and kept any form that was over 0.04 eV lower with no O–O or metal–metal bond. A wider search can still find lower ones. A sputtered or ALD film isn't made so, and its structure may differ.", "known_errors": "Against PySCF's r²SCAN with all electrons in 11 small molecules, the gradients at In, Ga and Zn were on average 10 to 12% too small with the usual potentials, and 2 to 4% with semicore ones, which free the next s and p shells. With either they were about 4% too small at O, and 3% too large at H. In four cells of amorphous InGaZnO₄, semicore potentials raised In's by 10%, Ga's by 9% and Zn's by 4%. No value here is corrected for that. In five defects' cells with the usual potentials, a cutoff of 600 eV or four k-points moved an element's in r²SCAN by under 1% on average. No larger cell was tried, and no second code has repeated a film.", "lab_check": "Against seven measured couplings of Zn, Ga and O in crystalline oxides and hydroxides, r²SCAN's median miss was 20%, which misses our bar of 15%, LAK's 20% and HSE06's 18%. r²SCAN's were 20 to 26% too small at three Ga, 43% at the one Zn, and up to 17% too large at three O. With semicore potentials, which we tried afterwards, its median miss was 18%. We found none at In or H, or in a film.", "series": "Quadrupole couplings: pairs of H in oxygen vacancies in amorphous In–Ga–Zn oxide (In:Ga:Zn = 3:2:1)", "cell": {"name": "cell 2, site 82", "atoms_with_no_defect": "In36 Ga24 Zn12 O102", "side_Å": 13.08, "film's_density_g/cm³": 6.15}, "charge": "0", "hydrogen_is": "two H on metals", "metals_about_the_vacant_site_in_the_perfect_film": "In2Zn", "atoms_within_4_Å_of_the_defect_or_described_below,_by_their_numbers_in_this_cell,_xyz_in_Å": "the vacant site: -0.87 1.40 -1.09; H 173: 0.00 0.00 0.00; H 174: -1.35 1.79 -1.47; In 1: -1.63 -0.22 0.53; In 3: -1.62 0.55 -2.72; Zn 67: -0.75 3.65 -0.92; In 10: 0.37 -2.00 -1.27; O 166: 1.94 -0.50 -1.44; O 124: 1.27 -1.98 0.83; O 139: -2.61 3.77 -0.46; O 107: 1.33 2.71 -1.52; O 172: -1.67 -1.31 -1.56; Ga 40: 2.59 -0.57 0.53; O 102: 2.27 1.14 1.00; O 162: 0.31 0.98 -3.60; Ga 57: 1.68 1.12 -2.30; O 142: -1.92 1.58 1.55; O 87: -3.56 1.31 -3.35; O 79: -1.33 -1.19 2.46; Ga 55: 0.20 -2.23 2.37; Ga 38: -3.08 2.91 1.08; O 93: -0.48 4.76 -2.55; O 72: 0.66 4.38 0.26; O 153: -3.34 4.09 -3.45; O 131: -3.57 -0.91 0.50; O 101: -1.45 3.11 -5.01; Zn 65: -1.76 0.78 3.29; Ga 44: -1.70 4.74 -3.89; Ga 46: -3.43 2.59 -4.76; Zn 69: 0.53 2.86 -4.82; In 6: 2.60 3.03 0.16", "nuclei": [{"nucleus": "²H of atom 173", "is": "an H on metal", "neighbours_(and_how_many_O_each_metal_has)": "In at 1.73 Å (4 O), In at 2.40 Å (6 O); nearest O at 2.47 and 2.50 Å", "C_Q_MHz": {"r²SCAN": 0.057, "LAK": 0.06, "HSE06": 0.057}, "η": {"r²SCAN": 0.09, "LAK": 0.08, "HSE06": 0.1}}, {"nucleus": "²H of atom 174", "is": "an H on metal", "neighbours_(and_how_many_O_each_metal_has)": "In at 1.78 Å (4 O), Zn at 2.03 Å (4 O); nearest O at 2.55 and 2.82 Å", "C_Q_MHz": {"r²SCAN": 0.06, "LAK": 0.063, "HSE06": 0.062}, "η": {"r²SCAN": 0.15, "LAK": 0.15, "HSE06": 0.16}}, {"nucleus": "¹⁷O of atom 107", "is": "the most changed O within 4 Å", "neighbours_(and_how_many_O_each_metal_has)": "Ga at 1.80 Å (4 O), In at 2.13 Å (6 O), In at 2.23 Å (5 O), Zn at 2.36 Å (4 O)", "from_the_defect_Å": 2.6, "in_the_perfect_film": "Ga at 1.78 Å (4 O), In at 2.09 Å (6 O), In at 2.14 Å (5 O), Zn at 2.47 Å (5 O)", "moved_from_there_Å": 0.22, "in_the_perfect_film_in_r²SCAN": {"C_Q_MHz": 4.42, "η": 0.85}, "C_Q_MHz": {"r²SCAN": -3.53, "LAK": -3.39, "HSE06": -3.68}, "η": {"r²SCAN": 0.71, "LAK": 0.67, "HSE06": 0.74}}, {"nucleus": "¹¹⁵In of atom 1", "is": "the nearest metal to an H on metal", "neighbours": "O at 2.06, 2.08, 2.18 and 2.36 Å; H at 1.73 Å; nearest metal Zn at 2.93 Å", "from_the_defect_Å": 1.73, "in_the_perfect_film": "O at 2.07, 2.10, 2.11, 2.11 and 2.22 Å; nearest metal Zn at 2.94 Å", "moved_from_there_Å": 0.36, "in_the_perfect_film_in_r²SCAN": {"C_Q_MHz": 247, "η": 0.2}, "C_Q_MHz": {"r²SCAN": -443, "LAK": -438, "HSE06": -462}, "η": {"r²SCAN": 0.64, "LAK": 0.64, "HSE06": 0.64}}, {"nucleus": "¹¹⁵In of atom 3", "is": "the nearest metal to an H on metal", "neighbours": "O at 2.16, 2.18, 2.19 and 2.25 Å; H at 1.78 Å; nearest metal Ga at 2.93 Å", "from_the_defect_Å": 1.78, "in_the_perfect_film": "O at 2.04, 2.13, 2.13, 2.22 and 2.24 Å; nearest metal Ga at 2.92 Å", "moved_from_there_Å": 0.15, "in_the_perfect_film_in_r²SCAN": {"C_Q_MHz": -256, "η": 0.52}, "C_Q_MHz": {"r²SCAN": -283, "LAK": -280, "HSE06": -296}, "η": {"r²SCAN": 0.39, "LAK": 0.39, "HSE06": 0.38}}], "other_atoms_within_4_Å": {"columns": "the atom (and its neighbours), its distance from the defect in Å, C_Q in MHz in the perfect film in r²SCAN, the same here in r²SCAN, LAK and HSE06, and η here in r²SCAN", "rows": ["Zn 67 (4 O and 1 H, was 5 O) 2.03 13.9 23.6 24.0 24.2 0.76", "In 10 (6 O and 1 H, was 6 O) 2.40 157 139 137 146 0.70", "O 166 (In2Ga2) 2.47 -2.85 -2.94 -2.80 -3.05 0.76", "O 124 (InGa2Zn) 2.50 -1.84 -2.99 -2.87 -3.10 0.66", "O 139 (InGaZn) 2.55 5.21 5.52 5.17 5.69 0.07", "O 172 (In4) 2.64 -2.23 2.92 2.81 3.04 0.38", "Ga 40 (5 O) 2.71 -25.5 -24.9 -25.0 -26.0 0.65", "O 102 (InGaZn) 2.73 -3.60 -3.72 -3.43 -3.93 0.70", "O 162 (In2GaZn) 2.81 1.52 1.77 1.67 1.89 0.78", "Ga 57 (4 O) 2.84 -22.4 -17.8 -18.0 -18.6 0.34", "O 142 (InGaZn) 2.84 3.90 4.32 4.02 4.51 0.56", "O 87 (InGa2Zn, was InGa2) 2.95 3.55 2.63 2.44 2.77 0.65", "O 79 (In2GaZn, was InGaZn) 3.04 4.70 -3.14 -2.95 -3.27 0.78", "Ga 55 (4 O) 3.26 -20.9 -13.7 -13.6 -14.3 0.11", "Ga 38 (4 O) 3.28 11.7 10.3 10.5 10.9 0.96", "O 93 (InGaZn) 3.28 -5.20 -5.21 -4.89 -5.45 0.79", "O 72 (InGaZn) 3.62 -3.65 3.53 3.17 3.73 0.89", "O 153 (InGa2) 3.62 5.43 5.54 5.12 5.78 0.17", "O 131 (In3) 3.72 5.02 5.00 4.52 5.35 0.26", "O 101 (InGa2Zn) 3.78 3.46 3.44 3.23 3.57 0.61", "Zn 65 (4 O) 3.81 21.2 33.4 33.9 33.7 0.48", "Ga 44 (4 O) 3.83 28.1 28.3 28.6 29.5 0.30", "Ga 46 (5 O) 3.97 11.1 11.8 12.0 12.4 0.78", "Zn 69 (4 O) 3.99 24.3 25.3 26.0 25.9 0.34", "In 6 (6 O) 3.99 -279 273 271 286 0.75"]}, "run_times": ["r²SCAN ground state, with core levels and field gradients, in VASP, 2 runs (174 to 175 atoms): 671 to 821 s each on 16 vCPUs (AMD EPYC, Intel Xeon).", "LAK ground state, with core levels and field gradients, in VASP (175 atoms): 980 s on 16 vCPUs (AMD EPYC).", "HSE06 ground state, with core levels and field gradients, in VASP (175 atoms): 3,386 s on 16 vCPUs (AMD EPYC)."]}